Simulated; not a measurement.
{"formula": "ScHf2NbCo8", "space_group": "R3m", "property": "magnetic ground state among collinear orders", "method": {"name": "r²SCAN", "program": "dft", "known_error": "On metals of V to Ni other than oxides and halides in our tests, it told rightly whether a magnet has a net moment or is an antiferromagnet in 82 of 96, made strong magnets' net moments 14% too large on average, and gave moments to 13 of 22 that have no magnetic order. Its competing phases and elements may have used any of our builds. Put on one zero, their energies agreed within 0.13 meV per atom in nine of ten, but about one magnetic run in fifty ended in another state."}, "notes": ["The moments are spins alone, and a site's is that within a sphere whose radius is about 0.4 of its atom's shortest bond.", "A label such as Hf1 counts that element's sites, in the structure's order.", "The values with spin–orbit coupling rest on a further run, with no atom moved and the spins started along c. All the others leave it out.", "The polarisation is averaged over about 0.1 eV.", "Moments that are too large can reverse the polarisation's sign, as they do in iron.", "r²SCAN puts the magnetic metals Cr, Fe and Co too low in energy beside many of their compounds, so one that has been made can seem unstable, most of all where that element is among its competing phases.", "In our tests r²SCAN made most magnetic metals' net moments too large, a few by over half. A weak moment can be several times too large, and even a large one may not be real."], "caution": "Some of these results are doubtful; see the notes after them.", "values": {"magnetic_order": "ferromagnetic", "kind_of_order_is_decided_in_this_method": true, "net_moment_μB_per_formula_unit": 8.55, "magnetisation_T": 0.62, "site_moments_μB": {"Sc": -0.29, "Hf1": -0.32, "Hf2": -0.24, "Nb": -0.3, "Co1": 1.39, "Co2": 1.39, "Co3": 1.38, "Co4": 1.42}, "spin_polarisation_at_fermi_level_percent": 18, "with_spin_orbit": {"sizes_of_spin_moments_μB": {"Sc": 0.29, "Hf": 0.27, "Nb": 0.28, "Co": 1.39}, "net_spin_moment_μB_per_formula_unit": 8.58}, "without_it_on_the_same_k_points": {"sizes_of_spin_moments_μB": {"Sc": 0.29, "Hf": 0.27, "Nb": 0.28, "Co": 1.4}, "net_spin_moment_μB_per_formula_unit": 8.59}, "list_of_orders": [{"order": "parallel spins", "energy_meV_per_magnetic_atom": 0}, {"order": "spins opposed in all of the Co1–Co4 pairs at 2.41 Å, none of the Co1–Co3 pairs at 2.41 Å, none of the Co2–Co3 pairs at 2.44 Å and none of the Co2–Co4 pairs at 2.44 Å", "energy_meV_per_magnetic_atom": 13.4}, {"order": "spins opposed in none of the Co1–Co4 pairs at 2.41 Å, all of the Co1–Co3 pairs at 2.41 Å, none of the Co2–Co3 pairs at 2.44 Å and none of the Co2–Co4 pairs at 2.44 Å", "energy_meV_per_magnetic_atom": 27}]}, "structure": {"cell": {"a": 4.849, "c": 23.739}, "sites": [["Sc", "3a", 0, 0, 0], ["Hf", "3a", 0, 0, 0.375], ["Hf", "3a", 0, 0, 0.5018], ["Nb", "3a", 0, 0, 0.876], ["Co", "3a", 0, 0, 0.1885], ["Co", "3a", 0, 0, 0.6885], ["Co", "9b", 0.1663, 0.8337, 0.7726], ["Co", "9b", 0.1674, 0.8326, 0.2709]], "relaxed_in": "r²SCAN", "starting_structure": "a calculated one, made by putting other elements into a structure from the Materials Project or the Crystallography Open Database and relaxing it with the learned potential PET-OMat"}, "ground_state": {"method": "r²SCAN", "program": "dft", "energy_above_hull_meV_per_atom": 43}, "notes_on_the_results": {"notes": ["By their coarse meshes of k-points, the list's energies can be several meV off.", "The opposed moments on Sc, Hf and Nb are too small to count in the order's name, and over 0.5 μB they would make it ferrimagnetic.", "This is the lowest state found from 20 collinear starts. The list's distances and energies, per Co, are from rougher runs with fewer k-points, on the structure relaxed from parallel spins. With the two compared states relaxed and with the full k-points, the best other state lies 11.1 meV per Co higher. The best other state turns over less often than the simplest orders do, as with two layers up and two down, or unevenly, as with one spin in four. Against parallel spins, the lowest of the simplest lies at +39 meV per Co with the full k-points. The list leaves out further states, from +35 up."]}}